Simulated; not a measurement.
{"formula": "NaLuGeO4", "space_group": "Pnma", "property": "relaxed structure and formation energy", "method": {"name": "r²SCAN", "program": "dft", "known_error": "On oxides and halides in our tests, it missed measured formation enthalpies by 0.07 eV per atom and volumes by 1% on average. Its competing phases and elements may have used one too. Put on one zero, their energies agreed within 0.13 meV per atom in nine of ten, but about one magnetic run in fifty ended in another state."}, "notes": ["A learned potential took the relaxation's first steps, and DFT finished it. No distortion of lower symmetry was looked for, except any that an order of spins or orbitals brings, so the crystal may be unstable against one.", "The hull is built from a list of measured and predicted phases of these elements, in the same method. Most of those were relaxed by a learned potential and then loosely by DFT, which in a few left the potential's cell as it was.", "A label such as O1 counts that element's sites, in the structure's order.", "The formation energy is relative to bcc Na, hcp Lu (ferromagnetic in r²SCAN, unlike the real metal; the moments lower that metal by about 25 meV per Lu atom), diamond Ge and O₂ molecules.", "Our list of phases has no other structure of this formula, so none was compared.", "The gap in r²SCAN is typically 20 to 30% too narrow, by our tests."], "structure": {"cell": {"a": 11.248, "b": 6.337, "c": 5.233}, "sites": [["Na", "4a", 0, 0, 0], ["Lu", "4c", 0.2233, 0.25, 0.4957], ["Ge", "4c", 0.4023, 0.25, 0.0531], ["O", "4c", 0.047, 0.25, 0.3278], ["O", "4c", 0.3891, 0.25, 0.7245], ["O", "8d", 0.1753, 0.5401, 0.7092]], "relaxed_in": "r²SCAN", "before_relaxation": {"source": "a calculated one from the Materials Project", "space_group": "Pnma", "cell": {"a": 11.321, "b": 6.381, "c": 5.283}, "sites": [["Na", "4a", 0, 0, 0], ["Lu", "4c", 0.2235, 0.25, 0.4937], ["Ge", "4c", 0.4009, 0.25, 0.0502], ["O", "4c", 0.047, 0.25, 0.3335], ["O", "4c", 0.387, 0.25, 0.7214], ["O", "8d", 0.1773, 0.5397, 0.7079]]}}, "values": {"formation_energy_eV_per_atom": -2.672, "energy_above_hull_meV_per_atom": 0, "cohesive_energy_eV_per_atom": 5.62, "band_gap_eV": 4.25, "gap_is_direct": true, "least_direct_gap_eV": 4.25, "density_g_per_cm3": 5.96, "volume_Å3_per_atom": 13.32, "magnetic_order": "none", "dimensions_of_bonding": 3, "is_polar": false, "nearest_neighbours_Å": {"Ge–O": 1.73, "Lu–O": 2.17, "Na–O": 2.33}, "neighbours": {"Na": "6 O (2 at 2.33, 2 at 2.39 and 2 at 2.50 Å) [NaO₆ octahedron, angles 71 to 109°]", "Lu": "6 O (1 at 2.17, 3 at 2.22 and 2 at 2.31 Å) [LuO₆ octahedron, angles 70 to 112°]", "Ge": "4 O (1 at 1.73, 1 at 1.74 and 2 at 1.79 Å) [GeO₄ tetrahedron, angles 96 to 116°]", "O1": "1 Ge at 1.74 Å, 1 Lu at 2.17 Å and 2 Na at 2.39 Å", "O2": "1 Ge at 1.73 Å, 1 Lu at 2.22 Å and 2 Na at 2.33 Å", "O3": "1 Ge at 1.79 Å, 2 Lu at 2.22 and 2.31 Å and 1 Na at 2.50 Å"}, "shortest_distances_of_other_pairs_Å": {"Na–Ge": 3.03, "Lu–Ge": 3.07, "Na–Na": 3.17, "Na–Lu": 3.49, "Ge–Ge": 3.9}, "lowest_mixture_of_other_formulas": [{"formula": "Na2GeO3", "space_group": "Cmc2_1", "share_of_atoms": 0.429, "formation_energy_eV_per_atom": -1.948, "structure_is_from": "the Materials Project"}, {"formula": "Lu2Ge2O7", "space_group": "Fd-3m", "share_of_atoms": 0.393, "formation_energy_eV_per_atom": -2.836, "structure_is_by_analogy": true}, {"formula": "Lu2O3", "space_group": "Ia-3", "share_of_atoms": 0.179, "formation_energy_eV_per_atom": -3.86, "structure_is_from": "the Materials Project"}], "energy_above_that_mixture_meV_per_atom": -34}, "notes_on_the_results": {"notes": ["Through its 6 O, Na shares edges with 2 Na, 2 Lu and 2 Ge, and corners with 4 Lu and 2 Ge. Through its 6 O, Lu shares edges with 2 Na and 1 Ge, and corners with 4 Na, 4 Lu (Lu–O–Lu 133°) and 4 Ge. Through its 4 O, Ge shares edges with 2 Na and 1 Lu, and corners with 2 Na and 4 Lu.", "The Lu₂Ge₂O₇ in the mixture lies 18 meV per atom below a measured form, which is in space group P4_12_12 (COD 1563634).", "The relaxed crystal is itself among the listed phases, one from the Materials Project, and the Materials Project or the COD lists a sample in its space group.", "No moments survive from a start with parallel spins.", "The band gap is direct, at Γ."]}, "run_times": {"relaxation_and_ground_state": ["The learned potential PET-MAD, first guess at the structure, which DFT may not use (28 atoms): 18 s on 4 vCPUs (AMD EPYC).", "r²SCAN single point (28 atoms, 24 k-points, spin-polarised): 11 s on 16 vCPUs (AMD EPYC).", "r²SCAN single point (28 atoms, 108 k-points): 41 s on 4 vCPUs (Intel Xeon 6975P-C).", "r²SCAN relaxation (28 atoms, 24 k-points, 5 steps): 12 s on 16 vCPUs (Intel Xeon).", "r²SCAN single point with band energies (28 atoms, 24 k-points, bands at 54 k-points): 15 s on 16 vCPUs (AMD EPYC).", "r²SCAN single point with band energies (28 atoms, 24 k-points, bands at 4 k-points): 17 s on 4 vCPUs (AMD EPYC).", "Together these used 15 vCPU-minutes."]}}